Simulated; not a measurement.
{"film": "amorphous In–Ga–Zn oxide (In:Ga:Zn = 1:4:1)", "defect": "one H in an oxygen vacancy", "method": "Plane-wave PAW DFT in VASP 6.6.1, with the potentials In_d, Ga_d_GW, Zn, O and H, at 450 eV, in a periodic amorphous cell of about 72 metal atoms, made self-consistent at the one k-point (¼, ¼, ¼). Each run begins with a rough one in PBEsol, which in a charged cell gives a BRMIX warning, as it starts from neutral atoms. Every run is a single point at a structure that r²SCAN relaxed in our DFT code, in a cell that a learned potential had quenched. A defect's structure is a minimum from a search about one site. It needn't be the lowest there, nor its charge the stable one. The cell has one defect for about 100 O, and a uniform background cancels any charge. Its O are matched to the perfect film's by the least movement, which also names any vacant site, and a distance from the defect is from the nearest of that site and its H. r²SCAN and LAK are meta-GGAs, and HSE06 is a screened hybrid. A shift is a core electron's binding energy, as XPS sees it, less its element's mean in the perfect cell. An initial-state shift has no hole, and is that of the depth of r²SCAN's 1s level, for the metals too. A shift with the hole comes from the cost in total energy of taking an electron from one atom's O 1s, In 3d, Ga 2p or Zn 2p shell and out of the cell, while the valence electrons relax, without spin, and the atoms and the other core electrons are held. That cost less the 1s level's depth is set against its mean over eight O, or two atoms of that metal, drawn at random from the perfect cell, and the difference is added to the initial-state shift. A defect's cell is aligned with the perfect one on the levels of the half of the atoms that lie furthest from the defect. The atoms described are any hydroxyl's O, the nearest metal to any H on metal and, where electrons are trapped, the nearby metal or pair of metals whose spheres gain most s electrons in r²SCAN. Beside an H, those must also match the metals that hold the electrons in our DFT code. If that leaves no O or no metal, the most changed one is added, which is that within 4 Å whose 1s level the defect moves most, up or down. In, Ga and Zn count as bonded to O within 2.65, 2.35 and 2.5 Å, and to H within 2.45, 2.2 and 2.25, and H to O within 1.3.", "film's_making": "The film is modelled by 8 cubic, periodic and stoichiometric cells of 174 atoms, with no surface and no hydrogen of their own. A learned potential cooled each from a melt, at 10 K/ps from 1,900 to 700 K, at no pressure. r²SCAN relaxed the cells to zero pressure, though a cube keeps a shear stress of about 1 GPa, and aged them: it put a vacancy (neutral, and +2) or a proton at each O, or a hydride beside each metal atom, relaxed, undid that and relaxed again, and kept any form that was over 0.04 eV lower with no O–O or metal–metal bond. A wider search can still find lower ones. A sputtered or ALD film isn't made so, and its structure may differ.", "known_errors": "An initial-state shift can have the wrong sign beside a defect: in our first 450 or so defects, r²SCAN's hole added 0.4 to 1.0 eV at a hydroxyl, and took 0.3 to 1.0 eV from a metal with trapped electrons, 0.2 ± 0.1 from a hydride's metal and 0.1 ± 0.2 from an O beside a vacancy. Beside a charged defect that was alone, with no free carriers, the shifts would be roughly 0.2 eV higher for each positive charge and lower for each negative one, which can be 100% of them, and that isn't added. The few drawn atoms leave the zero of the shifts with a hole unsure by about 0.04 eV, or 8% of a shift of 0.5 eV. In five defects' cells, a cutoff of 600 eV or four k-points moved r²SCAN's shifts by at most 0.01 eV, or 2% of their mean size. Between gases, such shifts were within about 5% of those of PySCF with all electrons, though each metal had only two or three gases. No larger cell was tried, and no second code has repeated a film.", "lab_check": "Against hydroxyls' measured O 1s shifts in eight crystalline hydroxides and oxyhydroxides, r²SCAN's were 14% (0.16 eV) off on average, mostly too small, which passes our bar of 25%. LAK's and HSE06's were 12% off. In amorphous InGaZnO₄, ZnGa₂O₄ and ZnAl₂O₄, seven separations of O 1s from a metal's line, less the same in that metal's own oxide, were 92% (0.23 eV) off in r²SCAN, which misses that bar, though the sources themselves scatter by 0.1 to 0.3 eV. The shifts of metal–metal bonds in GaSe and InSe had the right sign and were 33% too small, but are too few for a test. No shift at a vacancy or a hydride was checked.", "series": "XPS shifts: single H atoms in oxygen vacancies in amorphous In–Ga–Zn oxide (In:Ga:Zn = 1:4:1)", "cell": {"name": "cell 6, site 131", "atoms_with_no_defect": "In12 Ga48 Zn12 O102", "side_Å": 13.08, "film's_density_g/cm³": 5.53}, "charge": "+1", "hydrogen_is": "H on metal", "metals_about_the_vacant_site_in_the_perfect_film": "Ga3", "atoms_within_4_Å_of_the_defect_or_described_below,_by_their_numbers_in_this_cell,_xyz_in_Å": "the vacant site: 0.24 2.45 0.39; H 173: 0.00 0.00 0.00; Ga 41: 0.82 -1.31 0.00; O 143: -0.50 2.97 -0.96; Ga 44: -1.55 2.09 0.26; O 92: 1.79 1.46 0.95; Ga 53: 0.73 1.78 2.40; Ga 52: 2.37 2.69 -0.32; O 102: -0.99 1.21 1.91; Zn 63: -1.89 -0.73 -1.44; O 131: -0.40 -2.25 -1.14; O 84: 0.35 3.60 2.69; O 167: -0.60 0.35 -2.63; Zn 65: 0.40 4.73 -1.18; O 119: -2.61 0.99 -0.72; O 141: 2.62 -1.21 -0.27; O 78: 0.76 -2.29 1.61; O 80: 2.68 4.04 0.96; Ga 51: 1.33 4.92 1.81; O 154: -2.60 3.35 1.14; O 132: 2.02 3.76 -1.76; O 124: 0.16 5.60 0.56; Zn 67: -0.94 2.37 -2.74; Ga 23: -2.23 -0.13 2.53; In 6: -1.67 4.14 2.81; O 115: -2.07 -1.94 2.11; Ga 39: 1.00 -0.04 -3.41; In 1: 3.69 0.32 1.01; O 113: 3.76 1.53 -0.86; Ga 29: -0.75 -3.21 2.13; O 83: -3.08 -2.38 -0.54; O 97: 1.67 1.43 3.93; O 149: 1.70 -1.67 -3.16; Ga 56: -1.71 -3.53 -0.74", "about_this_form": ["The perfect film here is a lower form of the cell, to which the search for this defect led, though the drawn atoms are the first form's."], "atoms": [{"line": "O 1s of atom 102", "is": "the most changed O within 4 Å", "neighbours_(and_how_many_O_each_metal_has)": "Ga at 1.89 Å (4 O), Ga at 1.93 Å (4 O), Ga at 1.95 Å (4 O)", "from_the_defect_Å": 2.32, "in_the_perfect_film": "Ga at 1.83 Å (5 O), Ga at 1.86 Å (4 O), Zn at 2.05 Å (4 O)", "moved_from_there_Å": 0.9, "initial-state_shift_in_r²SCAN_eV": 0.73, "of_which_the_change_from_the_perfect_film_eV": 0.91, "shift_with_the_hole_eV": {"r²SCAN": 0.65, "LAK": 0.66, "HSE06": 0.69}}, {"line": "Ga 2p of atom 41", "is": "the nearest metal to an H on metal", "neighbours": "O at 1.83, 1.89 and 1.91 Å; H at 1.55 Å; nearest metal Zn at 3.12 Å", "from_the_defect_Å": 1.55, "in_the_perfect_film": "O at 1.80, 1.85, 1.88 and 1.90 Å; nearest metal Ga at 3.08 Å", "moved_from_there_Å": 0.36, "initial-state_shift_in_r²SCAN_eV": -0.16, "of_which_the_change_from_the_perfect_film_eV": -0.43, "shift_with_the_hole_eV": {"r²SCAN": -0.27, "LAK": -0.28, "HSE06": -0.29}}], "other_atoms_within_4_Å": {"columns": "the atom (and its neighbours), its distance from the defect in Å, its initial-state shift in r²SCAN, and the change in that from the perfect film, in eV", "rows": ["O 143 (GaZn2) 1.63 -0.01 0.37", "Ga 44 (4 O) 1.83 0.17 0.37", "O 92 (InGa2) 1.92 -0.04 0.15", "Ga 53 (4 O, was 5 O) 2.18 0.26 0.32", "Ga 52 (4 O) 2.25 0.26 -0.12", "Zn 63 (5 O, was 4 O) 2.48 -0.13 -0.31", "O 131 (Ga2Zn2) 2.55 0.18 -0.87", "O 84 (InGa2, was In2Ga2) 2.57 0.57 0.11", "O 167 (InGaZn2) 2.72 -0.17 -0.37", "Zn 65 (4 O) 2.77 -0.03 0.22", "O 119 (Ga2Zn) 2.88 -0.04 -0.13", "O 141 (InGa2) 2.90 -0.47 0.19", "O 78 (Ga3) 2.91 0.21 -0.08", "O 80 (Ga3) 2.96 -0.01 -0.19", "Ga 51 (4 O) 3.05 0.07 -0.26", "O 154 (InGa2) 3.07 0.26 -0.11", "O 132 (Ga2Zn) 3.08 0.13 -0.12", "O 124 (Ga2Zn) 3.15 0.06 -0.20", "Zn 67 (4 O) 3.35 0.05 0.18", "Ga 23 (4 O) 3.38 -0.13 0.28", "In 6 (4 O) 3.52 0.29 -0.12", "O 115 (Ga3, was Ga2) 3.53 -0.28 0.09", "Ga 39 (4 O) 3.56 -0.09 -0.32", "In 1 (6 O) 3.84 -0.39 -0.25", "O 113 (InGa2Zn) 3.84 0.10 -0.20", "Ga 29 (4 O) 3.92 0.07 0.09", "O 83 (Ga2Zn, was Ga2) 3.93 -0.18 0.24", "O 97 (In2Ga) 3.95 0.18 0.30", "O 149 (Ga2Zn) 3.96 -0.26 -0.45", "Ga 56 (4 O) 4.00 0.25 -0.21"]}, "initial-state_shifts_in_r²SCAN_of_the_cell's_101_O": {"mean_change_from_the_perfect_film_of_the_18_within_4_Å_eV": -0.02, "greatest_eV": {"here": 0.73, "at_the_same_sites_in_the_perfect_film": 1.05}, "number_over_+0.8_eV": {"here": 0, "at_the_same_sites_in_the_perfect_film": 2}}, "rough_addition_to_the_shifts_beside_the_defect_if_it_were_alone,_with_no_background_or_free_carriers,_as_a_point_charge_in_the_film's_calculated_static_permittivity_eV": 0.22, "mean_seconds_for_one_hole_on_16_vCPUs,_with_the_last_two_starting_from_r²SCAN's_orbitals": {"the start in PBEsol": 274, "r²SCAN": 476, "LAK": 596, "HSE06": 3169}, "run_times": ["r²SCAN ground state, with core levels and field gradients, in VASP, 2 runs (174 atoms): 640 to 1,030 s each on 16 vCPUs (AMD EPYC).", "single points with a core hole in r²SCAN, then LAK, then HSE06, in VASP, 2 runs (174 atoms): 3,592 to 5,441 s each on 16 vCPUs (AMD EPYC).", "LAK ground state, with core levels and field gradients, in VASP (174 atoms): 1,034 s on 16 vCPUs (AMD EPYC).", "HSE06 ground state, with core levels and field gradients, in VASP (174 atoms): 3,714 s on 16 vCPUs (AMD EPYC)."]}